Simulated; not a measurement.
{"formula": "GaP", "space_group": "P6_3mc", "property": "band gap's change with temperature", "method": {"name": "the non-adiabatic theory of Allen, Heine and Cardona, with r²SCAN's electrons and harmonic phonons from displaced atoms in a supercell, and a learned potential's thermal expansion", "program": "VASP 6.6.1, with our DFT code for the Born charges, the electronic permittivity and the expansion's effect on the gap; UPET 0.3.1 for the learned potentials; phonopy 4.13.0 to test the phonons; and our own scripts for the force constants, the longest polar waves, Fröhlich's estimate and the expansion", "known_error": "In our tests on tetrahedral group IV, III–V and II–VI semiconductors, 12 slopes near 300 K were typically 12% off measurement, mostly too gentle, and 15 zero-point shifts 40% off (most against the values in Miglio et al., arXiv:2011.12765), mostly too large in size, but other crystals may err far more: in LiH the method missed nearly all of the gap's measured fall from 0 to 300 K."}, "notes": ["Each shift, and each change of the cell, is from the static crystal, whose atoms are at rest. A band edge's shift is positive upward in energy. The edges' wave vectors are the ground state's, and a real or warm crystal may order its valleys otherwise. Excitons, spin–orbit coupling and the phonons' anharmonicity are left out.", "The thermal expansion is by the quasi-harmonic approximation to first order, in the learned potential PET-OMAD, on a structure that the potential relaxed and DFT didn't. Its strains are put on the cell that is given, and DFT gives their effect on the gap.", "Such potentials' expansions are typically 10 to 20% off measurement, and sometimes far more, and they often err on which axis expands more.", "The phonons were calculated in one supercell, of 72 atoms and with one wave vector for its electrons, and interpolated to a mesh of 30×30×18, with a correction for longer polar waves.", "The interpolation has the atoms' dipoles but not their quadrupoles, which overstates the piezoelectric coupling to sound, and can steepen the gap's fall by a few hundredths of a meV/K.", "Fröhlich's binding, αħω, is what the field of the polar phonons alone would give a carrier at its band edge, and is only for comparison. Its mass is the square of the mean of √m over directions and over the edge's bands, a polar phonon's energy from the edge.", "The gap at 300 K is the ground state's gap plus the shift, so it has that gap's error.", "The remaining notes are on the crystal's structure and ground state.", "The gap in r²SCAN is typically 20 to 30% too narrow, by our tests."], "caution": "Some of these results are doubtful; see the notes after them.", "values": {"slope_at_300_K_meV_per_K": -0.36, "zero_point_shift_meV": -76, "shift_at_300_K_meV": -146, "change_from_0_to_300_K_meV": -70, "band_gap_at_300_K_in_r²SCAN_eV": 1.58, "by_vibrations_at_a_fixed_lattice": {"slope_at_300_K_meV_per_K": -0.33, "zero_point_shift_meV": -62, "shift_at_300_K_meV": -128}, "by_thermal_expansion": {"slope_at_300_K_meV_per_K": -0.03, "zero_point_shift_meV": -14, "shift_at_300_K_meV": -18}, "valence_edge_at_a_fixed_lattice": {"at": "Γ", "slope_at_300_K_meV_per_K": 0.12, "zero_point_shift_meV": 26, "shift_at_300_K_meV": 50}, "conduction_edge_at_a_fixed_lattice": {"at": "Γ", "slope_at_300_K_meV_per_K": -0.21, "zero_point_shift_meV": -36, "shift_at_300_K_meV": -78}, "frohlich_coupling": {"hole": 0.22, "electron": 0.15}, "frohlich_binding_meV": {"hole": 11, "electron": 7}, "frohlich_mass_m_e": {"hole": 0.5, "electron": 0.22}, "mean_electronic_permittivity": 9.2, "mean_static_permittivity": 11.1, "mean_polar_phonon_meV": 49, "mean_phonon_meV": 31, "rms_displacement_along_one_axis_pm": {"P": {"0 K": 4.6, "300 K": 7.8}, "Ga": {"0 K": 4.1, "300 K": 8.2}}, "volume_change_in_a_learned_potential_percent": {"0 K": 0.51, "300 K": 0.73}, "axes_change_at_300_K_in_a_learned_potential_percent": {"a": 0.23, "c": 0.26}}, "measured": ["Measured on GaP (wurtzite, P63mc): band gap 2.13 eV (nanostructure, 4 K).", "Measured on GaP (P63mc): band gap 2.19 eV (nanostructure, film, 10 K, photoluminescence excitation).", "Measured on GaP (F-43m): electronic permittivity 9.11 (300 K).", "Measured on GaP (zincblende, F-43m): electronic permittivity 9.04.", "Measured on GaP (cubic, F-43m): electronic permittivity 9.", "Measured on GaP (F-43m): static permittivity 11.11.", "Measured on GaP (zincblende, F-43m): static permittivity 11.1 (298 K).", "Measured on GaP (cubic, F-43m): static permittivity 11.1."], "structure": {"cell": {"a": 3.843, "c": 6.334}, "sites": [["Ga", "2b", "1/3", "2/3", 0], ["P", "2b", "1/3", "2/3", 0.3739]], "relaxed_in": "r²SCAN", "starting_structure": "a calculated one from the Open Quantum Materials Database"}, "ground_state": {"method": "r²SCAN", "program": "our DFT code", "energy_above_hull_meV_per_atom": 10, "band_gap_eV": 1.73, "magnetic_order": "none"}, "notes_on_the_results": {"notes": ["A second learned potential, PET-MAD, gives its own expansion, likewise of a structure that it relaxed, which moves the gap by −16 meV at 0 K and −26 meV at 300 K, with a slope of −0.061 meV/K.", "Halving that mesh moves the shifts at 0 and 300 K by 3 and 1 meV, and the slope by 0.01 meV/K.", "Another valley lies close to the conduction edge, and may shift differently.", "In VASP's runs for the vibrations, the gap between the wave vectors of the ground state's edges is 1.73 eV before any shift.", "The remaining notes are on the crystal's structure and ground state.", "The crystal lies 10 meV per atom above another structure of this formula, a measured one (COD 9008846) in space group F-43m."]}, "run_times": {"this_property": ["Our DFT code, r²SCAN single point, 8 runs (4 atoms): from 2 s (245 k-points) to 4 s (600 k-points) on 4 vCPUs (Intel Xeon), summing to 28 s.", "Our DFT code, r²SCAN DFPT permittivity and Born charges with their ground state (4 atoms, 245 k-points, 1,568-point k-mesh for the field's response in a reduced basis): 2.2 min on 4 vCPUs (Intel Xeon).", "The learned potential PET-OMAD, relaxation, and quasi-harmonic phonons in supercells (4-atom unit cell): 55 s on 4 vCPUs (AMD EPYC).", "Our DFT code, r²SCAN single point with band energies, 10 runs (4 atoms, 144 k-points): from 3 s (bands at 48 k-points) to 4 s (bands at 30 k-points) on 4 vCPUs (Intel Xeon), summing to 37 s.", "The learned potential PET-MAD, relaxation, and quasi-harmonic phonons in supercells (4-atom unit cell): 84 s on 4 vCPUs (AMD EPYC)."]}}